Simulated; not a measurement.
{"formula": "MnGaF5", "space_group": "C2/c", "property": "band gap and magnetic moments under pressure", "method": {"name": "r²SCAN+U (U = 1.7 eV on Mn), from cells of slightly less and more volume with the shape and atoms relaxed, at 0 K", "program": "dft", "known_error": "In our tests of r²SCAN on nine mostly stiff crystals without moments, the gap's dE/d ln V was on average 1.0 eV from the measured one and its dE/dP 7 meV per GPa, though a soft crystal's error per GPa can be many times that, and those tests say nothing of a magnet's slopes."}, "notes": ["The remaining notes are on the crystal's structure and ground state.", "In our tests on five chlorides and bromides, the gap in r²SCAN with a U was up to 1.5 eV too narrow. We have tested no fluoride, whose gap may be several eV too narrow.", "r²SCAN+U can choose the wrong magnetic order, or give one to a crystal that really has none."], "caution": "Some of these results are doubtful; see the notes after them.", "structure": {"cell": {"a": 8.595, "b": 6.227, "c": 7.412, "beta": 115.75}, "sites": [["Mn", "4e", 0, 0.4628, 0.25], ["Ga", "4a", 0, 0, 0], ["F", "4e", 0, 0.086, 0.25], ["F", "8f", 0.0209, 0.2972, 0.9688], ["F", "8f", 0.2374, 0.0337, 0.6266]], "relaxed_in": "r²SCAN+U (U = 1.7 eV on Mn)", "starting_structure": "a calculated one from the Alexandria database"}, "values": {"gap_slope_with_pressure_meV_per_GPa": null, "gap_slope_with_log_volume_eV": null, "least_direct_gap_slope_with_log_volume_eV": null, "log_moment_slope_with_log_volume": 0.02, "hydrostatic_bulk_modulus_GPa": 86.5}, "ground_state": {"method": "r²SCAN+U", "program": "dft", "energy_above_hull_meV_per_atom": 10, "band_gap_eV": 3.77, "magnetic_order": "antiferromagnetic"}, "notes_on_the_results": {"notes": ["With 2% less and more volume (steps of 0.02 in ln V), and the shape and atoms relaxed, in the same magnetic order, the pressure changes by +1.74 and −1.73 GPa, which is a bulk modulus of 86.5 GPa. Each 1% of volume changes a by 0.29%, b by 0.42% and c by 0.31%, and the angles too.", "The r²SCAN+U gap changes by −11 meV when squeezed and by +19 meV when stretched. Those make no single slope. The squeezed side alone gives a dE/d ln V of 0.55 eV and the stretched side 0.97, and neither counts as a result.", "The least direct gap changes by −10 meV when squeezed and by +19 meV when stretched. Those make no single slope. The squeezed side alone gives a dE/d ln V of 0.52 eV and the stretched side 0.95, and neither counts as a result.", "The integral of the spin density's size, which is 0.71 μB per atom, changes by −0.04% when squeezed and by +0.05% when stretched, so d ln m/d ln V is 0.02.", "The remaining notes are on the crystal's structure and ground state.", "Only estimates put some other structures of this formula higher, so one may still be lower. They rest on stored DFT results in the DFT code's r²SCAN+U+rVV10, shifted by a fit to the scale of the DFT code's r²SCAN+U. Only the shift depends on structures that a learned potential relaxed."]}, "run_times": {"this_property": ["r²SCAN+U relaxation in a fixed cell, 9 runs (14 atoms, 245 k-points, spin-polarised): from 30 s (2 steps) to 58 s (4 steps) on 16 vCPUs (AMD EPYC), summing to 6.5 min.", "r²SCAN+U single point with band energies, 3 runs (14 atoms, 245 k-points, spin-polarised): from 21 s to 25 s (both of those: bands at 66 k-points) on 16 vCPUs (AMD EPYC), summing to 67 s.", "Together these used 2.0 vCPU-hours."]}}